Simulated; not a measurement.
{"formula": "Fe2VSe4", "space_group": "Cm", "property": "orbital make-up of the electronic states", "method": {"name": "r²SCAN, with Löwdin's projections of the states", "program": "our DFT code", "known_error": "In our tests on 61 crystals, our DFT code and VASP agreed within 0.05 eV on a centre and 1 point on a share nine times in ten, but another choice of orbitals often changes a share by 10 to 60% of itself, and typically moves a centre by 0.1 eV, or by 0.3 for an early metal's d and 0.7 for a metal's p."}, "notes": ["Our DFT code projects the states on free atoms' orbitals, made orthogonal by Löwdin's method, and our own script averages over energy, so counts and shares are approximate.", "A shell's centre is the mean energy of the middle 80% of its filled states, over all its element's atoms, and its marks are the means around their 10% and 90% points. Its count includes its share of the bonds, so a formally empty shell has one too.", "Energies are from the valence-band top, and states are counted down to −12 eV, or −17 for V 3d and Se 4p. A shell may have gaps between its marks, so its centre is a mean and needn't be a level. Weight in a distant band can pull a mark far out, and the centre too.", "The shares of the highest filled and the lowest empty state are means over any states that are degenerate with them. Those within 0.3 eV can differ, since a flatter band nearby can outweigh that state.", "The rest of the states lies in shells that aren't named, such as most elements' outer s, or in no orbital, as between the atoms. Most metals' empty p shells aren't projected on, so their neighbours' counts and shares take in part of that weight.", "These states are calculated without spin–orbit coupling, which would split Se 4p.", "The remaining notes are on the crystal's structure and ground state.", "r²SCAN's large moments can open a gap in a chalcogenide or pnictide of Fe, Co or Ni that is really a metal, as FeSe is, though a real gap may also be over twice as wide.", "r²SCAN can choose the wrong magnetic order, or give one to a crystal that really has none."], "structure": {"cell": {"a": 13.228, "b": 3.636, "c": 6.335, "beta": 117.88}, "sites": [["Fe", "2a", 0, 0, 0], ["Fe", "2a", 0.2581, 0, 0.3185], ["V", "2a", 0.5026, 0, 0.5976], ["Se", "2a", 0.1387, 0, 0.8535], ["Se", "2a", 0.3677, 0, 0.7668], ["Se", "2a", 0.6174, 0, 0.3325], ["Se", "2a", 0.8871, 0, 0.2816]], "relaxed_in": "r²SCAN", "starting_structure": "a calculated one from the Materials Project"}, "values": {"filled_shells": {"Fe 3d": {"electrons_per_atom": 6.3, "centre_eV": -4.07, "lower_mark_eV": -5.5, "upper_mark_eV": -1.1}, "V 3d": {"electrons_per_atom": 3.8, "centre_eV": -1.86, "lower_mark_eV": -5.0, "upper_mark_eV": -0.4}, "Se 4p": {"electrons_per_atom": 4.7, "centre_eV": -3.44, "lower_mark_eV": -5.8, "upper_mark_eV": -1.1}}, "shares_within_0.3_eV_of_the_valence_band_top_percent": {"Se 4p": 50, "Fe 3d": 27, "V 3d": 21, "the rest": 3}, "shares_within_0.3_eV_of_the_conduction_band_bottom_percent": {"Fe 3d": 75, "V 3d": 12, "Se 4p": 10, "the rest": 4}, "shares_of_the_highest_filled_state_percent": {"Se 4p": 76, "Fe 3d": 16, "V 3d": 6, "the rest": 2}, "shares_of_the_lowest_empty_state_percent": {"Fe 3d": 85, "Se 4p": 7, "V 3d": 2, "the rest": 6}}, "ground_state": {"method": "r²SCAN", "program": "our DFT code", "energy_above_hull_meV_per_atom": 66, "magnetic_order": "antiferromagnetic"}, "run_times": {"this_property": ["Our DFT code, r²SCAN single point with density of states (14 atoms, 10×10×10 k-mesh, 16×16×16 k-mesh for the density of states, spin-polarised): 15 min on 16 vCPUs (Intel Xeon)."]}}